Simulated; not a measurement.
{"formula": "Ta2Nb4C3P3", "space_group": "C2/c", "property": "orbital make-up of the electronic states", "method": {"name": "r²SCAN, with Löwdin's projections of the states", "program": "our DFT code", "known_error": "In our tests on 61 crystals, our DFT code and VASP agreed within 0.05 eV on a centre and 1 point on a share nine times in ten, but another choice of orbitals often changes a share by 10 to 60% of itself, and typically moves a centre by 0.1 eV, or by 0.3 for an early metal's d and 0.7 for a metal's p."}, "notes": ["Our DFT code projects the states on free atoms' orbitals, made orthogonal by Löwdin's method, and our own script averages over energy, so counts and shares are approximate.", "A shell's centre is the mean energy of the middle 80% of its filled states, over all its element's atoms, and its marks are the means around their 10% and 90% points. Its count includes its share of the bonds, so a formally empty shell has one too.", "Energies are from the Fermi level, and states are counted down to −17 eV. A shell may have gaps between its marks, so its centre is a mean and needn't be a level. Weight in a distant band can pull a mark far out, and the centre too.", "Densities of states are of both spins, and are converged to about 5%, except beside narrow peaks and in dips. Those at the Fermi level are averaged over about 0.1 eV, so beside a steep edge they take in its tail.", "The rest of the states lies in shells that aren't named, such as most elements' outer s, or in no orbital, as between the atoms. Most metals' empty p shells aren't projected on, so their neighbours' counts and shares take in part of that weight.", "These states are calculated without spin–orbit coupling, which would split Ta 5d."], "values": {"filled_shells": {"Ta 5d": {"electrons_per_atom": 3.9, "centre_eV": null, "lower_mark_eV": null, "upper_mark_eV": -1.2}, "Nb 4d": {"electrons_per_atom": 4.1, "centre_eV": -4.0, "lower_mark_eV": null, "upper_mark_eV": -1.0}, "C 2p": {"electrons_per_atom": 3.2, "centre_eV": -4.97, "lower_mark_eV": -6.7, "upper_mark_eV": -3.2}, "P 3p": {"electrons_per_atom": 3.6, "centre_eV": -4.42, "lower_mark_eV": -6.7, "upper_mark_eV": -2.0}}, "states_at_the_fermi_level_per_eV_per_atom": 0.32, "mean_states_per_eV_per_atom_in_ranges_from_the_fermi_level": {"−1.5 to 0 eV": 0.23, "−0.3 to 0 eV": 0.3, "0 to 0.3 eV": 0.33, "0 to 1.5 eV": 0.51}, "shares_at_the_fermi_level_percent": {"Nb 4d": 57, "Ta 5d": 21, "P 3p": 10, "C 2p": 7, "the rest": 5}, "states_at_the_fermi_level_per_eV_per_atom_of_its_element": {"Ta 5d": 0.4, "Nb 4d": 0.54, "C 2p": 0.084, "P 3p": 0.13}}, "structure": {"cell": {"a": 9.908, "b": 5.723, "c": 11.978, "beta": 106}, "sites": [["Ta", "8f", 0.0516, 0.0847, 0.9007], ["Nb", "8f", 0.1166, 0.4199, 0.0994], ["Nb", "8f", 0.2152, 0.415, 0.4006], ["C", "4c", 0.25, 0.25, 0], ["C", "8f", 0.0813, 0.244, 0.5001], ["P", "4e", 0, 0.5837, 0.25], ["P", "8f", 0.1664, 0.0834, 0.2496]], "relaxed_in": "r²SCAN", "starting_structure": "a calculated one from the Open Quantum Materials Database"}, "ground_state": {"method": "r²SCAN", "program": "our DFT code", "energy_above_hull_meV_per_atom": 31, "magnetic_order": "none"}, "notes_on_the_results": {"notes": ["Part of Ta 5d lies far down, among the s bands, which pull its lower mark down to −9.9 eV, and can pull its centre too, which comes out at −4.33 eV, so neither is given as a value.", "Part of Nb 4d lies far down, among the s bands, which pull its lower mark down to −9.4 eV, so that isn't given as a value.", "Within 1.5 eV of the Fermi level the density of states, per eV and atom and averaged over about 0.1 eV, is highest (0.75) at +1.45 eV. Within 1.5 eV of the Fermi level it is lowest (0.16) at −1.10 eV."]}, "run_times": {"this_property": ["Our DFT code, r²SCAN single point with density of states (24 atoms, 147 k-points, 1,176-point k-mesh for the density of states): 87 s on 16 vCPUs (AMD EPYC)."]}}